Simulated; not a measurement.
{"formula": "MnRuRhSi", "space_group": "F-43m", "property": "magnetocrystalline anisotropy and orbital moments", "method": {"name": "r²SCAN with spin–orbit coupling, in the projected form, by second variation, summed by tetrahedra", "program": "dft", "known_error": "On 20 ferromagnetic metals in our tests, given their measured structures and orders, it had the measured easy direction for 16 and the anisotropy constant within a factor of two for 10, but another order can reverse its sign. r²SCAN has no unique form for spins that can tilt. On 60 random magnets with small cells, in the DFT code but with smearing, older PAW data and coarser k-meshes, the spin–orbit part in its multicollinear form, which we trust less, differed from the projected form's by a median of 21%, and had the other sign for 6. In the projected form, second variation came within 10% of self-consistent runs for 56 of the 58 of those that had both."}, "notes": ["The anisotropy is for 0 K, and includes the dipolar energy. We haven't tested the orbital moments against measurements.", "The remaining notes are on the crystal's structure and ground state.", "r²SCAN can give a metal moments that are too large, or that the real one lacks, and can choose the wrong order."], "caution": "The crystal's structure or ground state is in some doubt; see the notes after the results.", "values": {"anisotropy_constant_MJ_per_m3": -0.038, "anisotropy_energy_meV_per_magnetic_atom": -0.012, "easy_plane_at_right_angles_to": "[1 −1 1]", "direction_is_clear_of_the_k_point_error": false, "orbital_moments_μB": {"spins along [1 −1 1]": {"Mn": 0.023, "Ru": -0.013, "Rh": 0.008}, "spins along [110]": {"Mn": 0.024, "Ru": -0.011, "Rh": 0.009}}}, "structure": {"cell": {"a": 5.918}, "sites": [["Mn", "4a", 0, 0, 0], ["Ru", "4c", 0.25, 0.25, 0.25], ["Rh", "4d", 0.75, 0.75, 0.75], ["Si", "4b", 0.5, 0.5, 0.5]], "relaxed_in": "r²SCAN", "starting_structure": "a calculated one from the Alexandria database"}, "ground_state": {"method": "r²SCAN", "program": "dft", "energy_above_hull_meV_per_atom": 15, "magnetic_order": "antiferromagnetic"}, "notes_on_the_results": {"notes": ["In the calculated order, spins are opposed in 1/4 of the Mn–Mn pairs at 4.18 Å and in half at 5.92 Å. The real crystal's pattern can be another.", "Spin–orbit coupling is added to the collinear state by second variation. In r²SCAN the spin moments within atomic spheres are Mn ±3.67 and ±3.65; Ru ±0.29 and ±0.13; Rh ±0.43 and ±0.21 μB. The magnetic atoms are taken to be those of Mn.", "The spins come out lying in the plane at right angles to [1 −1 1]. Along [1 −1 1] they cost 0.0123 meV per magnetic atom more, so K = −0.038 MJ/m³, to within about 0.045 from the k-points and how they are summed. K is too near its error, so which direction is easier isn't settled. The order has less symmetry than the crystal, and this is for the domain whose spins are reversed by the shortest step along [1 −1 2] and kept by that along [121].", "In meV per magnetic atom, the energy along [110] less that along [1 −1 1] is made of +0.132 from spin–orbit coupling in second variation with smearing, −0.029 from removing the smearing and −0.116 from the dipolar fields between the atoms (without a sample's shape). Half the change in each element's spin–orbit energy is Mn +0.005, Ru +0.187, Rh −0.057, Si −0.003. That splits what two elements cause together equally between them, and would add up to the first part if second order were exact.", "Orbital moments are means over a site's atoms, projected on orthogonalised (Löwdin) atomic orbitals, in second variation, and positive where parallel to the atom's spin.", "The dipolar part is summed over the spin density of the run without spin–orbit coupling. It leaves out each atom's field on itself, taking an atom to be all the points that lie nearest to it.", "In its projected form, r²SCAN sees the spin density only along the direction that is being tested, so a tilt of the spins away from that direction has no exchange field.", "The finest k-mesh has 1,568 points. The directions' energies are summed on it by tetrahedra, which have no smearing but converge more slowly with the k-mesh. The density, the spin and orbital moments and the elements' shares have a Gaussian smearing of 0.1 eV. The PAW data and the cutoff, of 528 eV, are the defaults of the DFT code.", "The remaining notes are on the crystal's structure and ground state.", "In its magnetic order, a distortion strains the crystal by up to 0.3% and shifts atoms by up to 0.04 Å, which is averaged out in the structure that is given."]}, "run_times": {"this_property": ["r²SCAN single point (16 atoms, 196 k-points, spin-polarised): 33 s on 4 vCPUs (Intel Xeon).", "NumPy and SciPy, dipolar sum over the spin density: 8 s on 4 vCPUs (Intel Xeon).", "r²SCAN single point with force-theorem magnetic anisotropy, continued from the converged state, 2 runs (16 atoms, 196 k-points, spin-polarised): 2.8 min and 8.9 min (1,568-point k-mesh for the non-self-consistent bands) on 4 vCPUs (Intel Xeon).", "Together these used 50 vCPU-minutes."]}}